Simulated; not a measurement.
{"formula": "BaZrO3", "space_group": "Imma", "property": "surface energy and band edges", "of": {"face": "(0 1 0)", "terminations": ["ZrO2, with BaO at 2.10 Å beneath it as cut", "BaO, with ZrO2 at 2.10 Å beneath it as cut"]}, "method": {"name": "r²SCAN on a slab, with HSE06 for the band edges that are marked so", "program": "dft", "known_error": "In our tests on ten faces, ionisation energies were on average 0.4 eV off in HSE06 and 0.8 in r²SCAN, and up to 1.1 and 1.7 too low (MgO), and seven faces' affinities 0.3 and 0.4 eV off on average, and up to 0.9 and 1.2; the surface energy is untested."}, "notes": ["The band edges are the crystal's own, and leave out the face's states in the gap, which either side may hold.", "The cut breaks 22.6 Ba–O (2.94 to 3.00 Å) and 5.7 Zr–O (2.10 Å) bonds per nm², for the two new faces together.", "The slab's two sides differ, so its energy and stress are their means, and any pair of numbers is in the order of the terminations.", "The slab is bare and stoichiometric. A learned potential (PET-OMat) chose its cut and starting positions, from which r²SCAN relaxed it, with its middle held. A reconstruction may have been missed.", "The remaining notes are on the crystal's structure and ground state.", "The gap in r²SCAN is typically 20 to 30% too narrow, by our tests."], "values": {"mean_surface_energy_J_per_m2": 1.17, "ionisation_energy_eV": [5.7, 4.01], "electron_affinity_eV": [1.96, 0.27], "ionisation_energy_hse06_eV": [6.3, 4.66], "electron_affinity_hse06_eV": [1.6, -0.03], "filled_surface_states_above_valence_top_eV": 0.76, "mean_tensile_surface_stress_averaged_over_directions_N_per_m": 1.6, "outer_atoms_move_out_from_slab_middle_A": [{"O": -0.08, "Zr": -0.12}, {"Ba": -0.16, "O": -0.02}]}, "structure": {"cell": {"a": 5.946, "b": 8.408, "c": 5.947}, "sites": [["Ba", "4e", 0, 0.25, 0.5], ["Zr", "4a", 0, 0, 0], ["O", "4e", 0, 0.25, 0.0098], ["O", "8g", 0.25, 0.5049, 0.25]], "relaxed_in": "r²SCAN", "starting_structure": "a calculated one from the Open Quantum Materials Database", "slab": {"atoms": 50, "thickness_A": 21.0, "surface_cell": {"a": 5.95, "b": 5.95, "gamma": 90.0}}}, "ground_state": {"method": "r²SCAN", "program": "dft", "energy_above_hull_meV_per_atom": 0, "magnetic_order": "none"}, "notes_on_the_results": {"notes": ["The remaining notes are on the crystal's structure and ground state.", "The crystal's relaxation began in space group Pnma with 20 atoms in the primitive cell, and ended within 0.03 Å of the higher symmetry of space group Imma."]}, "run_times": {"this_property": ["The learned potential PET-OMat, first guess at the structure, which DFT may not use (10 atoms): 8 s on 4 vCPUs (AMD EPYC).", "The learned potential PET-OMat, screening and relaxations of candidate slabs, 3 runs (at most 128 atoms): from 40 s (1 face) to 5.1 min (12 faces) on 16 vCPUs, summing to 7.3 min.", "r²SCAN single point, 6 runs (cell with vacuum): from 16 s (40 atoms, 12 k-points) to 28 s (50 atoms, 16 k-points) on 16 vCPUs (AMD EPYC), summing to 2.2 min.", "r²SCAN single point, 8 runs: from 8 s (10 atoms, 96 k-points) to 36 s (30 atoms, 16 k-points, cell with vacuum) on 4 vCPUs (AMD EPYC), summing to 2.8 min.", "r²SCAN relaxation in a fixed cell, 6 runs (cell with vacuum): from 18 s (30 atoms, 9 k-points, 6 steps) to 40 s (50 atoms, 9 k-points, 7 steps) on 16 vCPUs (AMD EPYC), summing to 2.5 min.", "r²SCAN single point with band energies, 3 runs (cell with vacuum): from 42 s (50 atoms, 16 k-points, bands at 28 k-points) to 62 s (60 atoms, 12 k-points, bands at 29 k-points) on 16 vCPUs (AMD EPYC), summing to 2.6 min.", "r²SCAN single point with band energies (10 atoms, 48 k-points, bands at 1 k-point): 6 s on 4 vCPUs (AMD EPYC).", "HSE06 single point, 4 runs: from 11 s (10 atoms, 48 k-points) to 59 s (40 atoms, 6 k-points, cell with vacuum) on 16 vCPUs (AMD EPYC), summing to 2.3 min.", "Together these used 4.7 vCPU-hours.", "These runs were for 3 cuts of its faces together."]}}